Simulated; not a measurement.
{"material": "amorphous SiO₂/largely crystalline HfO₂ with an oxide layer of Po", "family": "dipole layers between amorphous silica and largely crystalline hafnia", "design": {"dopant": "Po", "codopant": null, "share": 50}, "added_cations_1e14_per_cm2": {"Po": 7.26}, "method": "Learned potentials made this structure. NEP89 quenched the two films, and PET-MAD relaxed them, and then, with every mass set to 25 u, melted the middle of the stack at 5000 K, held it at 3200 K for 4.5 ps, cooled it to 1400 K in 9 ps and then to 100 K, and relaxed it. r²SCAN at 500 eV (PAW, Γ point, dipole correction) then relaxed it for up to 12 steps, towards 0.12 eV/Å. Atoms tagged 0 stayed where the potentials put them, and those tagged 2 moved as one body. The undoped stacks' and crystalline oxides' values were calculated beforehand in the DFT code, with the same PAW files. A threshold shift is the vacuum step of a blank, which is the same stack with a layer of HfO₂, less this stack's.", "check_against_measurements": "This method missed its check: for six elements, differences between mean shifts were 0.32 V off, where 0.25 was allowed and predicting no change gives 0.44. That supports a large change's direction, and not its size. The other quantities are unchecked. No measured shift was compared for Po.", "limits": "There is no silicon channel, gate metal or fixed charge, and the layer was put at the interface by hand. The potentials have no explicit long-range electrostatics. PET-MAD's energies favour large dipoles more than r²SCAN's do, so it probably exaggerates differences between layers. The slab's free faces can set its gap. The melt's height is fixed by an assumed volume for each oxide, which the added thickness mostly repeats.", "note": "This is one small glass. Its step scatters from glass to glass by 0.6 to 1.2 V, depending on the layer, so only the mean of many is a prediction. A state's shares are as the DFT code divides it among the atoms, and another division would give other shares.", "zero_of_the_shifts": "The blank only adds HfO₂ to HfO₂, which should shift nothing, yet its vacuum step lies 0.26 ± 0.05 V from that of the stack with no layer, for an unknown cause. So the zero of these shifts is unsure by about that much, and those from the blank were mostly more negative than the measured ones.", "threshold_shift_of_all_cells_V": {"mean": -0.785, "standard_error": 0.059, "cells": 126, "mean_from_the_stack_with_no_layer": -0.517}, "r2SCAN": {"vacuum_step_hafnia_less_silica_eV": -0.605, "slab_gap_eV": 2.902, "highest_filled_state_shares": {"O": 0.95, "Si": 0.01, "Hf": 0.04, "Po": 0.0}, "lowest_empty_state_shares": {"O": 0.45, "Si": 0.02, "Hf": 0.01, "Po": 0.52}, "threshold_shift_V": -0.671, "largest_force_left_eV_per_angstrom": 0.307, "dopants": {"Po": {"effective_coordination_number": 3.99, "oxygen_bond_angstrom": 2.101, "share_of_its_oxygens_on_Si": 0.56, "share_of_its_oxygens_on_Hf": 0.41}}, "Si_O_Si_bridges": 38, "oxygens_on_one_Si": 20, "O_O_bonds": 0}, "structure_from_the_learned_potentials": {"cell_angstrom": [10.5, 10.5, 30.0], "elements": "O O O O O O Si O Si Si Si O O O O O Si Si Si O O O O O O Si Si Si O O O Si O O O O Si O O O O Si O O O O Si Si O O Si Si O O Si O O O O O Si Si Si Si O O O Si O O O Si O O Hf O O Hf Hf Hf O O O Hf O O O O Hf O O O Hf O O Hf O O O O Hf O Hf O O Hf O O O O O O Hf Hf Hf O Hf Hf O O O Hf Hf O Hf O O O Hf O Hf O O O O O O O O Hf Hf O O Hf O O Po O O Po O O O O O O Po O Po Po O Po O O Po O Po O", "tags": "010001100100101110101101100111011110100001101111011100001100000110101010222211121121122122122121222111221222211122111111122211121211212121222211111111111111111111111111", "positions_angstrom": [[2.609, 7.785, 8.44], [6.707, 6.667, 14.375], [5.663, 5.964, 8.657], [4.306, 8.141, 6.491], [8.296, 1.01, 6.328], [8.862, 8.642, 11.751], [5.569, 3.223, 17.317], [8.242, 5.737, 7.652], [5.286, 4.387, 8.59], [9.327, 2.244, 11.537], [10.488, 8.053, 6.605], [6.395, 3.799, 7.581], [6.191, 1.761, 17.705], [2.153, 3.563, 5.871], [5.535, 3.784, 10.062], [1.148, 9.648, 9.771], [2.117, 5.687, 11.017], [8.825, 5.439, 6.165], [1.267, 8.12, 9.264], [3.838, 4.085, 7.928], [5.013, 0.969, 10.556], [4.125, 6.521, 16.419], [0.274, 1.742, 6.161], [9.694, 3.245, 10.301], [8.934, 8.334, 15.97], [6.728, 1.001, 6.658], [0.624, 3.317, 6.406], [0.02, 8.356, 16.619], [7.709, 7.109, 9.913], [9.78, 0.761, 10.985], [6.477, 1.127, 8.286], [5.893, 0.117, 9.415], [10.276, 2.532, 12.864], [6.975, 9.678, 10.199], [4.242, 3.112, 12.039], [6.797, 8.0, 7.676], [0.612, 3.293, 9.503], [1.538, 8.068, 6.088], [9.853, 0.628, 8.356], [2.889, 5.972, 6.416], [6.051, 10.086, 6.234], [5.85, 6.703, 13.023], [1.281, 1.82, 9.648], [4.785, 4.361, 5.512], [5.408, 1.051, 13.227], [3.726, 5.53, 10.775], [4.507, 1.469, 11.932], [0.259, 0.55, 9.701], [9.567, 6.902, 5.867], [1.527, 4.488, 10.311], [7.498, 8.347, 10.957], [5.384, 7.27, 17.149], [9.976, 4.324, 5.836], [4.895, 9.647, 8.556], [7.15, 6.618, 8.469], [6.222, 2.207, 5.674], [6.124, 3.705, 15.898], [1.47, 7.103, 10.548], [7.487, 4.775, 5.402], [0.604, 3.731, 7.96], [3.409, 4.463, 6.394], [5.507, 8.925, 7.238], [6.265, 3.812, 5.96], [4.842, 4.44, 11.292], [6.274, 7.87, 12.0], [0.049, 7.833, 8.257], [1.915, 5.596, 12.627], [2.859, 7.511, 6.856], [9.429, 6.934, 13.738], [9.984, 9.557, 6.256], [8.684, 9.99, 18.976], [9.77, 0.587, 6.749], [8.895, 3.597, 22.584], [1.902, 8.848, 22.59], [7.146, 10.261, 23.069], [3.646, 1.202, 24.598], [7.002, 4.872, 20.92], [3.606, 0.983, 18.502], [1.951, 3.497, 20.441], [5.397, 2.348, 24.172], [3.667, 4.712, 20.975], [5.891, 4.259, 18.588], [3.651, 8.893, 24.549], [0.08, 0.594, 18.998], [5.279, 7.432, 18.773], [1.899, 6.126, 22.781], [7.148, 6.452, 24.593], [0.24, 4.778, 20.941], [7.147, 5.011, 23.068], [1.898, 3.598, 22.586], [3.968, 2.876, 17.437], [5.4, 3.595, 22.585], [3.647, 10.26, 23.072], [7.084, 10.039, 20.951], [8.897, 8.846, 22.587], [7.287, 6.032, 19.178], [0.149, 6.452, 24.595], [5.396, 0.874, 22.783], [7.148, 1.203, 24.594], [8.96, 1.924, 18.914], [0.257, 6.233, 19.204], [1.519, 4.532, 18.755], [8.896, 2.349, 24.169], [3.649, 3.643, 24.543], [7.078, 7.498, 20.623], [1.9, 7.597, 24.173], [1.898, 0.875, 22.782], [0.147, 1.203, 24.596], [3.649, 6.45, 24.594], [3.667, 9.39, 21.037], [0.034, 7.541, 20.78], [1.658, 1.898, 18.102], [0.148, 10.262, 23.072], [3.648, 5.011, 23.067], [8.83, 8.612, 20.447], [7.031, 2.325, 20.548], [5.343, 3.602, 20.5], [9.773, 2.812, 14.966], [8.077, 1.675, 14.826], [3.751, 2.288, 20.12], [0.269, 9.603, 17.578], [5.398, 7.598, 24.169], [1.898, 2.348, 24.171], [0.147, 8.894, 24.547], [5.462, 8.798, 20.39], [1.313, 2.081, 14.987], [3.65, 0.245, 16.62], [8.898, 0.872, 22.781], [1.793, 8.757, 20.465], [5.396, 8.846, 22.584], [7.206, 0.843, 19.219], [5.291, 10.336, 19.096], [5.398, 6.123, 22.779], [0.366, 2.239, 20.48], [7.145, 8.894, 24.544], [0.624, 4.49, 14.59], [7.148, 3.645, 24.545], [8.893, 7.248, 18.913], [0.145, 3.645, 24.542], [0.147, 5.013, 23.068], [8.898, 7.598, 24.172], [8.898, 6.125, 22.781], [0.057, 10.052, 20.82], [9.054, 3.332, 20.38], [2.027, 7.228, 19.325], [2.117, 10.372, 19.265], [1.828, 3.386, 13.388], [10.165, 3.248, 16.831], [3.59, 9.382, 14.34], [6.823, 2.982, 13.916], [5.675, 8.684, 16.393], [4.259, 7.006, 13.35], [3.002, 0.82, 12.182], [7.78, 2.376, 12.009], [1.066, 9.104, 12.558], [3.363, 4.394, 14.622], [5.095, 10.342, 15.391], [0.818, 8.536, 15.178], [3.008, 9.262, 12.398], [9.778, 8.922, 13.719], [5.874, 5.226, 12.292], [8.441, 6.251, 15.454], [8.923, 4.791, 19.055], [0.309, 6.846, 17.163], [1.713, 3.521, 16.884], [6.792, 6.425, 17.118], [2.852, 6.344, 14.778], [8.428, 4.264, 14.306]]}, "structure_after_r2SCAN": {"cell_angstrom": [10.5, 10.5, 30.0], "elements": "O O O O O O Si O Si Si Si O O O O O Si Si Si O O O O O O Si Si Si O O O Si O O O O Si O O O O Si O O O O Si Si O O Si Si O O Si O O O O O Si Si Si Si O O O Si O O O Si O O Hf O O Hf Hf Hf O O O Hf O O O O Hf O O O Hf O O Hf O O O O Hf O Hf O O Hf O O O O O O Hf Hf Hf O Hf Hf O O O Hf Hf O Hf O O O Hf O Hf O O O O O O O O Hf Hf O O Hf O O Po O O Po O O O O O O Po O Po Po O Po O O Po O Po O", "tags": "010001100100101110101101100111011110100001101111011100001100000110101010222211121121122122122121222111221222211122111111122211121211212121222211111111111111111111111111", "positions_angstrom": [[2.609, 7.785, 8.44], [6.599, 6.652, 14.328], [5.663, 5.964, 8.657], [4.306, 8.141, 6.491], [8.296, 1.01, 6.328], [8.665, 8.588, 11.91], [5.207, 2.65, 17.276], [8.242, 5.737, 7.652], [5.286, 4.387, 8.59], [9.157, 2.206, 11.475], [10.488, 8.053, 6.605], [6.395, 3.799, 7.581], [5.93, 1.176, 17.551], [2.153, 3.563, 5.871], [5.477, 3.772, 10.045], [1.104, 9.627, 9.821], [2.0, 5.651, 11.076], [8.825, 5.439, 6.165], [1.264, 8.092, 9.28], [3.838, 4.085, 7.928], [4.978, 0.928, 10.511], [3.877, 6.443, 16.366], [0.274, 1.742, 6.161], [9.56, 3.181, 10.19], [8.771, 8.191, 15.859], [6.728, 1.001, 6.658], [0.624, 3.317, 6.406], [-0.234, 8.017, 16.672], [7.698, 7.097, 9.916], [9.701, 0.716, 10.969], [6.477, 1.127, 8.286], [5.871, 0.121, 9.438], [10.084, 2.57, 12.78], [6.912, 9.659, 10.223], [4.111, 3.028, 12.014], [6.797, 8.0, 7.676], [0.536, 3.28, 9.513], [1.538, 8.068, 6.088], [9.853, 0.628, 8.356], [2.889, 5.972, 6.416], [6.051, 10.086, 6.234], [5.699, 6.628, 13.011], [1.229, 1.803, 9.69], [4.785, 4.361, 5.512], [5.3, 0.994, 13.21], [3.609, 5.456, 10.826], [4.391, 1.396, 11.943], [0.219, 0.508, 9.728], [9.567, 6.902, 5.867], [1.349, 4.374, 10.354], [7.397, 8.294, 11.006], [5.178, 7.013, 17.143], [9.976, 4.324, 5.836], [4.895, 9.647, 8.556], [7.15, 6.618, 8.469], [6.222, 2.207, 5.674], [5.674, 3.101, 15.809], [1.415, 7.052, 10.509], [7.487, 4.775, 5.402], [0.604, 3.731, 7.96], [3.409, 4.463, 6.394], [5.507, 8.925, 7.238], [6.265, 3.812, 5.96], [4.714, 4.381, 11.319], [6.099, 7.771, 11.919], [0.049, 7.833, 8.257], [1.745, 5.548, 12.65], [2.859, 7.511, 6.856], [9.396, 6.67, 13.743], [9.984, 9.557, 6.256], [8.255, 9.546, 19.029], [9.77, 0.587, 6.749], [8.425, 3.104, 22.646], [1.432, 8.355, 22.653], [6.675, 9.769, 23.131], [3.175, 0.709, 24.66], [6.558, 4.397, 20.924], [3.08, 0.477, 18.639], [1.494, 3.092, 20.536], [4.927, 1.856, 24.234], [3.219, 4.281, 21.028], [5.46, 3.69, 18.553], [3.181, 8.4, 24.611], [-0.391, 0.182, 19.101], [4.967, 7.086, 18.763], [1.428, 5.634, 22.843], [6.678, 5.96, 24.656], [-0.238, 4.326, 20.98], [6.677, 4.519, 23.13], [1.428, 3.106, 22.649], [3.622, 2.208, 17.358], [4.93, 3.102, 22.647], [3.176, 9.768, 23.135], [6.657, 9.562, 20.996], [8.427, 8.353, 22.65], [6.863, 5.608, 19.19], [-0.322, 5.96, 24.658], [4.926, 0.382, 22.846], [6.677, 0.71, 24.656], [8.502, 1.514, 18.975], [-0.198, 5.796, 19.24], [1.118, 4.104, 18.819], [8.426, 1.857, 24.231], [3.178, 3.151, 24.605], [6.635, 7.017, 20.686], [1.429, 7.104, 24.236], [1.428, 0.383, 22.845], [-0.324, 0.711, 24.658], [3.179, 5.958, 24.656], [3.208, 8.831, 21.06], [-0.419, 7.049, 20.844], [1.208, 1.416, 18.045], [-0.323, 9.77, 23.134], [3.178, 4.519, 23.13], [8.382, 8.15, 20.523], [6.532, 1.858, 20.573], [4.898, 3.17, 20.549], [9.54, 2.646, 14.894], [7.917, 1.436, 14.67], [3.268, 1.904, 20.122], [-0.044, 9.184, 17.729], [4.928, 7.106, 24.232], [1.427, 1.856, 24.234], [-0.324, 8.401, 24.609], [5.032, 8.351, 20.463], [1.101, 1.904, 14.916], [3.287, -0.527, 16.886], [8.427, 0.38, 22.843], [1.312, 8.286, 20.538], [4.926, 8.354, 22.647], [6.775, 0.38, 19.271], [4.838, 9.979, 19.239], [4.928, 5.631, 22.841], [-0.078, 1.808, 20.505], [6.675, 8.402, 24.606], [0.426, 4.365, 14.663], [6.677, 3.153, 24.608], [8.448, 6.819, 18.961], [-0.326, 3.152, 24.605], [-0.323, 4.52, 23.131], [8.428, 7.106, 24.234], [8.428, 5.632, 22.844], [-0.439, 9.575, 20.899], [8.58, 2.918, 20.435], [1.525, 6.843, 19.276], [1.61, 10.011, 19.494], [1.637, 3.33, 13.454], [9.853, 2.966, 16.786], [3.515, 9.308, 14.356], [6.594, 2.716, 13.854], [5.644, 8.458, 16.492], [4.114, 6.923, 13.364], [2.925, 0.684, 12.15], [7.626, 2.313, 11.905], [1.167, 8.754, 12.698], [3.143, 4.31, 14.666], [4.844, 10.128, 15.753], [0.741, 8.177, 15.345], [3.064, 9.14, 12.436], [9.799, 8.637, 13.774], [5.73, 5.123, 12.338], [8.262, 6.066, 15.428], [8.476, 4.343, 19.074], [-0.203, 6.448, 17.147], [1.392, 3.112, 16.965], [6.482, 6.021, 17.095], [2.64, 6.261, 14.751], [8.173, 4.099, 14.456]]}, "run_times": ["melt and quench of 2 cells with the learned potential PET-MAD, 64 runs (168 atoms): 2,073 to 5,626 s each on 4 vCPUs (AMD EPYC, Intel Xeon).", "r²SCAN relaxation, 128 runs (168 atoms): 518 to 2,267 s each on 16 vCPUs (AMD EPYC, Intel Xeon).", "HSE06 single point, 4 runs (168 atoms): 678 to 897 s each on 16 vCPUs (AMD EPYC)."]}